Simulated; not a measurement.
{"series": "A molecule breaks one of a surface atom's bonds (the etchant: HF; the proton's relay: H₂O; the surface: amorphous SiO₂ with 4.1 OH per nm²; the site: 3; the bond: to *O (a back bond); the atom's bonds to the solid: 3)", "what_changes": "the atom's end groups", "about": "These values are gathered from the members' own records, and the series may have further members that aren't given here. A pair of members is compared in the methods that have both. The methods disagree on it if two put it in opposite orders, each by more than any stated margin, and it's otherwise too close to tell if one is within that margin. Signs are counted likewise. A percentage is null where the mean size is within the margin. Agreement between methods doesn't show that they're right.", "quantities": [{"quantity": "the barrier from the lowest earlier minimum on the surface to the saddle, in eV", "methods_and_checks": ["Plane-wave PAW DFT on slabs in the DFT code, with no zero-point terms. A learned potential proposed the structures, r²SCAN+rVV10 converged them, and any other method is a single point on those. Where 17 saddles from the same search were set against experiments, mostly for small molecules on silicon and metals, r²SCAN+rVV10's energy from the gas was off by 0.38 eV on average (70% of their mean size), and too low in 16. Against seven measured activation energies of eliminations from silanes, halodisilanes and germanes in the gas, r²SCAN+rVV10 with zero-point terms was off by 0.18 eV on average (8%), and missed our mark on the changes between like reactions (0.28 eV off, or about 100% of their mean size). On those molecules ωB97M-V (7%) and CCSD(T) (5%) met our marks. The highest step of one atom's removal didn't predict the measured activation energies of eight whole etches of Si and SiO₂, and missed our mark. Three of those, all by halogens or their atoms, had a stage for which no path to a stable product was found, and the other five were off by 0.8 eV on average (about 80%). RPBE has no dispersion term, so can put a state that dispersion binds, as it does a large adsorbed molecule, far too high. The methods' agreement is therefore also counted without it. A value “on a cluster” is a hybrid's on the slab, corrected to the named method on a cluster that is cut from it, and so isn't independent of that hybrid's."], "members": [{"member": "(OH)", "note": "Its own record lists a doubt. It counts from an adsorbed form off the path, in which one gas lies 5.3 Å from the nearest of the surface's reacting atoms, and 0.44 eV of it in r²SCAN+rVV10 is only the rise from there to the path's start.", "r²SCAN+rVV10": 1.05, "CCSD(T) on a cluster": 1.09, "HSE06-D3(BJ)": 1.21, "rev-vdW-DF2": 1.1, "RPBE": 1.45, "ωB97M-V": 1.0}, {"member": "F", "note": "Its own record lists a doubt.", "r²SCAN+rVV10": 0.65, "CCSD(T) on a cluster": 0.84, "HSE06-D3(BJ)": 0.78, "rev-vdW-DF2": 0.71, "RPBE": 0.87, "ωB97M-V": 0.74}], "agreement": {"margin": 0.03, "all methods but CCSD(T) on a cluster and RPBE": {"on_each_member's_sign": {"agree": 2, "disagree": 0}, "on_each_pair's_order": {"agree": 1, "disagree": 0}}, "all methods": {"on_each_member's_sign": {"agree": 2, "disagree": 0}, "on_each_pair's_order": {"agree": 1, "disagree": 0}}, "HSE06-D3(BJ) against r²SCAN+rVV10": {"on_each_member's_sign": {"agree": 2, "disagree": 0}, "on_each_pair's_order": {"agree": 1, "disagree": 0}, "mean_difference": 0.145, "mean_absolute_difference_as_percent_of_the_mean_size": 17.1, "mean_absolute_difference_in_changes_between_members_as_percent_of_their_mean_size": 7.5}, "rev-vdW-DF2 against r²SCAN+rVV10": {"on_each_member's_sign": {"agree": 2, "disagree": 0}, "on_each_pair's_order": {"agree": 1, "disagree": 0}, "mean_difference": 0.055, "mean_absolute_difference_as_percent_of_the_mean_size": 6.5, "mean_absolute_difference_in_changes_between_members_as_percent_of_their_mean_size": 2.5}, "ωB97M-V against r²SCAN+rVV10": {"on_each_member's_sign": {"agree": 2, "disagree": 0}, "on_each_pair's_order": {"agree": 1, "disagree": 0}, "mean_difference": 0.02, "mean_absolute_difference_as_percent_of_the_mean_size": 8.2, "mean_absolute_difference_in_changes_between_members_as_percent_of_their_mean_size": 35.0}, "CCSD(T) on a cluster against r²SCAN+rVV10": {"on_each_member's_sign": {"agree": 2, "disagree": 0}, "on_each_pair's_order": {"agree": 1, "disagree": 0}, "mean_difference": 0.115, "mean_absolute_difference_as_percent_of_the_mean_size": 13.5, "mean_absolute_difference_in_changes_between_members_as_percent_of_their_mean_size": 37.5}, "RPBE against r²SCAN+rVV10": {"on_each_member's_sign": {"agree": 2, "disagree": 0}, "on_each_pair's_order": {"agree": 1, "disagree": 0}, "mean_difference": 0.31, "mean_absolute_difference_as_percent_of_the_mean_size": 36.5, "mean_absolute_difference_in_changes_between_members_as_percent_of_their_mean_size": 45.0}}}, {"quantity": "the largest rise on the whole way from the reactants to the products, any desorption included, in eV", "methods_and_checks": ["Plane-wave PAW DFT on slabs in the DFT code, with no zero-point terms. A learned potential proposed the structures, r²SCAN+rVV10 converged them, and any other method is a single point on those. Where 17 saddles from the same search were set against experiments, mostly for small molecules on silicon and metals, r²SCAN+rVV10's energy from the gas was off by 0.38 eV on average (70% of their mean size), and too low in 16. Against seven measured activation energies of eliminations from silanes, halodisilanes and germanes in the gas, r²SCAN+rVV10 with zero-point terms was off by 0.18 eV on average (8%), and missed our mark on the changes between like reactions (0.28 eV off, or about 100% of their mean size). On those molecules ωB97M-V (7%) and CCSD(T) (5%) met our marks. The highest step of one atom's removal didn't predict the measured activation energies of eight whole etches of Si and SiO₂, and missed our mark. Three of those, all by halogens or their atoms, had a stage for which no path to a stable product was found, and the other five were off by 0.8 eV on average (about 80%). RPBE has no dispersion term, so can put a state that dispersion binds, as it does a large adsorbed molecule, far too high. The methods' agreement is therefore also counted without it. A value “on a cluster” is a hybrid's on the slab, corrected to the named method on a cluster that is cut from it, and so isn't independent of that hybrid's."], "members": [{"member": "(OH)", "note": "Its own record lists a doubt. It counts from an adsorbed form off the path, in which one gas lies 5.3 Å from the nearest of the surface's reacting atoms, and 0.44 eV of it in r²SCAN+rVV10 is only the rise from there to the path's start. It includes the relay's own desorption. In r²SCAN+rVV10 its surface after the step lies 1.69 eV above the lowest product found, so a better way to the gas may need up to that much less.", "r²SCAN+rVV10": 1.46, "CCSD(T) on a cluster": 1.26, "HSE06-D3(BJ)": 1.53, "rev-vdW-DF2": 1.47, "RPBE": 1.45, "ωB97M-V": 1.27}, {"member": "F", "note": "Its own record lists a doubt.", "r²SCAN+rVV10": 0.65, "CCSD(T) on a cluster": 0.84, "HSE06-D3(BJ)": 0.78, "rev-vdW-DF2": 0.71, "RPBE": 0.87, "ωB97M-V": 0.74}], "agreement": {"margin": 0.03, "all methods but CCSD(T) on a cluster and RPBE": {"on_each_member's_sign": {"agree": 2, "disagree": 0}, "on_each_pair's_order": {"agree": 1, "disagree": 0}}, "all methods": {"on_each_member's_sign": {"agree": 2, "disagree": 0}, "on_each_pair's_order": {"agree": 1, "disagree": 0}}, "HSE06-D3(BJ) against r²SCAN+rVV10": {"on_each_member's_sign": {"agree": 2, "disagree": 0}, "on_each_pair's_order": {"agree": 1, "disagree": 0}, "mean_difference": 0.1, "mean_absolute_difference_as_percent_of_the_mean_size": 9.5, "mean_absolute_difference_in_changes_between_members_as_percent_of_their_mean_size": 7.4}, "rev-vdW-DF2 against r²SCAN+rVV10": {"on_each_member's_sign": {"agree": 2, "disagree": 0}, "on_each_pair's_order": {"agree": 1, "disagree": 0}, "mean_difference": 0.035, "mean_absolute_difference_as_percent_of_the_mean_size": 3.3, "mean_absolute_difference_in_changes_between_members_as_percent_of_their_mean_size": 6.2}, "ωB97M-V against r²SCAN+rVV10": {"on_each_member's_sign": {"agree": 2, "disagree": 0}, "on_each_pair's_order": {"agree": 1, "disagree": 0}, "mean_difference": -0.05, "mean_absolute_difference_as_percent_of_the_mean_size": 13.3, "mean_absolute_difference_in_changes_between_members_as_percent_of_their_mean_size": 34.6}, "CCSD(T) on a cluster against r²SCAN+rVV10": {"on_each_member's_sign": {"agree": 2, "disagree": 0}, "on_each_pair's_order": {"agree": 1, "disagree": 0}, "mean_difference": -0.005, "mean_absolute_difference_as_percent_of_the_mean_size": 18.5, "mean_absolute_difference_in_changes_between_members_as_percent_of_their_mean_size": 48.1}, "RPBE against r²SCAN+rVV10": {"on_each_member's_sign": {"agree": 2, "disagree": 0}, "on_each_pair's_order": {"agree": 1, "disagree": 0}, "mean_difference": 0.105, "mean_absolute_difference_as_percent_of_the_mean_size": 10.9, "mean_absolute_difference_in_changes_between_members_as_percent_of_their_mean_size": 28.4}}}, {"quantity": "the saddle's energy from the gas, in eV", "methods_and_checks": ["Plane-wave PAW DFT on slabs in the DFT code, with no zero-point terms. A learned potential proposed the structures, r²SCAN+rVV10 converged them, and any other method is a single point on those. Where 17 saddles from the same search were set against experiments, mostly for small molecules on silicon and metals, r²SCAN+rVV10's energy from the gas was off by 0.38 eV on average (70% of their mean size), and too low in 16. Against seven measured activation energies of eliminations from silanes, halodisilanes and germanes in the gas, r²SCAN+rVV10 with zero-point terms was off by 0.18 eV on average (8%), and missed our mark on the changes between like reactions (0.28 eV off, or about 100% of their mean size). On those molecules ωB97M-V (7%) and CCSD(T) (5%) met our marks. The highest step of one atom's removal didn't predict the measured activation energies of eight whole etches of Si and SiO₂, and missed our mark. Three of those, all by halogens or their atoms, had a stage for which no path to a stable product was found, and the other five were off by 0.8 eV on average (about 80%). RPBE has no dispersion term, so can put a state that dispersion binds, as it does a large adsorbed molecule, far too high. The methods' agreement is therefore also counted without it. A value “on a cluster” is a hybrid's on the slab, corrected to the named method on a cluster that is cut from it, and so isn't independent of that hybrid's."], "members": [{"member": "(OH)", "note": "Its own record lists a doubt.", "r²SCAN+rVV10": -0.4, "CCSD(T) on a cluster": -0.09, "HSE06-D3(BJ)": -0.11, "rev-vdW-DF2": -0.25, "RPBE": 0.67, "ωB97M-V": -0.22}, {"member": "F", "note": "Its own record lists a doubt.", "r²SCAN+rVV10": -0.7, "CCSD(T) on a cluster": -0.34, "HSE06-D3(BJ)": -0.49, "rev-vdW-DF2": -0.59, "RPBE": 0.12, "ωB97M-V": -0.47}], "agreement": {"margin": 0.03, "all methods but CCSD(T) on a cluster and RPBE": {"on_each_member's_sign": {"agree": 2, "disagree": 0}, "on_each_pair's_order": {"agree": 1, "disagree": 0}}, "all methods": {"on_each_member's_sign": {"agree": 0, "disagree": 2}, "on_each_pair's_order": {"agree": 1, "disagree": 0}}, "HSE06-D3(BJ) against r²SCAN+rVV10": {"on_each_member's_sign": {"agree": 2, "disagree": 0}, "on_each_pair's_order": {"agree": 1, "disagree": 0}, "mean_difference": 0.25, "mean_absolute_difference_as_percent_of_the_mean_size": 45.5, "mean_absolute_difference_in_changes_between_members_as_percent_of_their_mean_size": 26.7}, "rev-vdW-DF2 against r²SCAN+rVV10": {"on_each_member's_sign": {"agree": 2, "disagree": 0}, "on_each_pair's_order": {"agree": 1, "disagree": 0}, "mean_difference": 0.13, "mean_absolute_difference_as_percent_of_the_mean_size": 23.6, "mean_absolute_difference_in_changes_between_members_as_percent_of_their_mean_size": 13.3}, "ωB97M-V against r²SCAN+rVV10": {"on_each_member's_sign": {"agree": 2, "disagree": 0}, "on_each_pair's_order": {"agree": 1, "disagree": 0}, "mean_difference": 0.205, "mean_absolute_difference_as_percent_of_the_mean_size": 37.3, "mean_absolute_difference_in_changes_between_members_as_percent_of_their_mean_size": 16.7}, "CCSD(T) on a cluster against r²SCAN+rVV10": {"on_each_member's_sign": {"agree": 2, "disagree": 0}, "on_each_pair's_order": {"agree": 1, "disagree": 0}, "mean_difference": 0.335, "mean_absolute_difference_as_percent_of_the_mean_size": 60.9, "mean_absolute_difference_in_changes_between_members_as_percent_of_their_mean_size": 16.7}, "RPBE against r²SCAN+rVV10": {"on_each_member's_sign": {"agree": 0, "disagree": 2}, "on_each_pair's_order": {"agree": 1, "disagree": 0}, "mean_difference": 0.945, "mean_absolute_difference_as_percent_of_the_mean_size": 171.8, "mean_absolute_difference_in_changes_between_members_as_percent_of_their_mean_size": 83.3}}}, {"quantity": "the adsorption energy, in eV", "methods_and_checks": ["Plane-wave PAW DFT on slabs in the DFT code, with no zero-point terms. A learned potential proposed the structures, r²SCAN+rVV10 converged them, and any other method is a single point on those. Where 17 saddles from the same search were set against experiments, mostly for small molecules on silicon and metals, r²SCAN+rVV10's energy from the gas was off by 0.38 eV on average (70% of their mean size), and too low in 16. Against seven measured activation energies of eliminations from silanes, halodisilanes and germanes in the gas, r²SCAN+rVV10 with zero-point terms was off by 0.18 eV on average (8%), and missed our mark on the changes between like reactions (0.28 eV off, or about 100% of their mean size). On those molecules ωB97M-V (7%) and CCSD(T) (5%) met our marks. The highest step of one atom's removal didn't predict the measured activation energies of eight whole etches of Si and SiO₂, and missed our mark. Three of those, all by halogens or their atoms, had a stage for which no path to a stable product was found, and the other five were off by 0.8 eV on average (about 80%). RPBE has no dispersion term, so can put a state that dispersion binds, as it does a large adsorbed molecule, far too high. The methods' agreement is therefore also counted without it. A value “on a cluster” is a hybrid's on the slab, corrected to the named method on a cluster that is cut from it, and so isn't independent of that hybrid's."], "members": [{"member": "(OH)", "note": "Its own record lists a doubt.", "r²SCAN+rVV10": -1.45, "CCSD(T) on a cluster": -1.17, "HSE06-D3(BJ)": -1.33, "rev-vdW-DF2": -1.34, "RPBE": -0.78, "ωB97M-V": -1.22}, {"member": "F", "note": "Its own record lists a doubt.", "r²SCAN+rVV10": -1.34, "CCSD(T) on a cluster": -1.18, "HSE06-D3(BJ)": -1.27, "rev-vdW-DF2": -1.29, "RPBE": -0.75, "ωB97M-V": -1.21}], "agreement": {"margin": 0.03, "all methods but CCSD(T) on a cluster and RPBE": {"on_each_member's_sign": {"agree": 2, "disagree": 0}, "on_each_pair's_order": {"agree": 0, "disagree": 0, "too_close_to_tell": 1}}, "all methods": {"on_each_member's_sign": {"agree": 2, "disagree": 0}, "on_each_pair's_order": {"agree": 0, "disagree": 0, "too_close_to_tell": 1}}, "HSE06-D3(BJ) against r²SCAN+rVV10": {"on_each_member's_sign": {"agree": 2, "disagree": 0}, "on_each_pair's_order": {"agree": 1, "disagree": 0}, "mean_difference": 0.095, "mean_absolute_difference_as_percent_of_the_mean_size": 6.8, "mean_absolute_difference_in_changes_between_members_as_percent_of_their_mean_size": 45.5}, "rev-vdW-DF2 against r²SCAN+rVV10": {"on_each_member's_sign": {"agree": 2, "disagree": 0}, "on_each_pair's_order": {"agree": 1, "disagree": 0}, "mean_difference": 0.08, "mean_absolute_difference_as_percent_of_the_mean_size": 5.7, "mean_absolute_difference_in_changes_between_members_as_percent_of_their_mean_size": 54.5}, "ωB97M-V against r²SCAN+rVV10": {"on_each_member's_sign": {"agree": 2, "disagree": 0}, "on_each_pair's_order": {"agree": 0, "disagree": 0, "too_close_to_tell": 1}, "mean_difference": 0.18, "mean_absolute_difference_as_percent_of_the_mean_size": 12.9, "mean_absolute_difference_in_changes_between_members_as_percent_of_their_mean_size": 90.9}, "CCSD(T) on a cluster against r²SCAN+rVV10": {"on_each_member's_sign": {"agree": 2, "disagree": 0}, "on_each_pair's_order": {"agree": 0, "disagree": 0, "too_close_to_tell": 1}, "mean_difference": 0.22, "mean_absolute_difference_as_percent_of_the_mean_size": 15.8, "mean_absolute_difference_in_changes_between_members_as_percent_of_their_mean_size": 109.1}, "RPBE against r²SCAN+rVV10": {"on_each_member's_sign": {"agree": 2, "disagree": 0}, "on_each_pair's_order": {"agree": 0, "disagree": 0, "too_close_to_tell": 1}, "mean_difference": 0.63, "mean_absolute_difference_as_percent_of_the_mean_size": 45.2, "mean_absolute_difference_in_changes_between_members_as_percent_of_their_mean_size": 72.7}}}, {"quantity": "the reaction energy, in eV", "methods_and_checks": ["Plane-wave PAW DFT on slabs in the DFT code, with no zero-point terms. A learned potential proposed the structures, r²SCAN+rVV10 converged them, and any other method is a single point on those. Where 17 saddles from the same search were set against experiments, mostly for small molecules on silicon and metals, r²SCAN+rVV10's energy from the gas was off by 0.38 eV on average (70% of their mean size), and too low in 16. Against seven measured activation energies of eliminations from silanes, halodisilanes and germanes in the gas, r²SCAN+rVV10 with zero-point terms was off by 0.18 eV on average (8%), and missed our mark on the changes between like reactions (0.28 eV off, or about 100% of their mean size). On those molecules ωB97M-V (7%) and CCSD(T) (5%) met our marks. The highest step of one atom's removal didn't predict the measured activation energies of eight whole etches of Si and SiO₂, and missed our mark. Three of those, all by halogens or their atoms, had a stage for which no path to a stable product was found, and the other five were off by 0.8 eV on average (about 80%). RPBE has no dispersion term, so can put a state that dispersion binds, as it does a large adsorbed molecule, far too high. The methods' agreement is therefore also counted without it. A value “on a cluster” is a hybrid's on the slab, corrected to the named method on a cluster that is cut from it, and so isn't independent of that hybrid's."], "members": [{"member": "(OH)", "note": "Its own record lists a doubt. It's to the lowest product found, which is at another bond or site than the path. The path's own is +0.01 eV in r²SCAN+rVV10.", "r²SCAN+rVV10": -1.68, "CCSD(T) on a cluster": -1.61, "HSE06-D3(BJ)": -1.56, "rev-vdW-DF2": -1.55, "RPBE": -1.27, "ωB97M-V": -1.64}, {"member": "F", "note": "Its own record lists a doubt. It's to the lowest product found, which is at another bond or site than the path. The path's own is -1.13 eV in r²SCAN+rVV10.", "r²SCAN+rVV10": -1.66, "CCSD(T) on a cluster": -1.59, "HSE06-D3(BJ)": -1.54, "rev-vdW-DF2": -1.52, "RPBE": -1.3, "ωB97M-V": -1.61}], "agreement": {"margin": 0.03, "all methods but CCSD(T) on a cluster and RPBE": {"on_each_member's_sign": {"agree": 2, "disagree": 0}, "on_each_pair's_order": {"agree": 0, "disagree": 0, "too_close_to_tell": 1}}, "all methods": {"on_each_member's_sign": {"agree": 2, "disagree": 0}, "on_each_pair's_order": {"agree": 0, "disagree": 0, "too_close_to_tell": 1}}, "HSE06-D3(BJ) against r²SCAN+rVV10": {"on_each_member's_sign": {"agree": 2, "disagree": 0}, "on_each_pair's_order": {"agree": 0, "disagree": 0, "too_close_to_tell": 1}, "mean_difference": 0.12, "mean_absolute_difference_as_percent_of_the_mean_size": 7.2, "mean_absolute_difference_in_changes_between_members_as_percent_of_their_mean_size": null}, "rev-vdW-DF2 against r²SCAN+rVV10": {"on_each_member's_sign": {"agree": 2, "disagree": 0}, "on_each_pair's_order": {"agree": 0, "disagree": 0, "too_close_to_tell": 1}, "mean_difference": 0.135, "mean_absolute_difference_as_percent_of_the_mean_size": 8.1, "mean_absolute_difference_in_changes_between_members_as_percent_of_their_mean_size": null}, "ωB97M-V against r²SCAN+rVV10": {"on_each_member's_sign": {"agree": 2, "disagree": 0}, "on_each_pair's_order": {"agree": 0, "disagree": 0, "too_close_to_tell": 1}, "mean_difference": 0.045, "mean_absolute_difference_as_percent_of_the_mean_size": 2.7, "mean_absolute_difference_in_changes_between_members_as_percent_of_their_mean_size": null}, "CCSD(T) on a cluster against r²SCAN+rVV10": {"on_each_member's_sign": {"agree": 2, "disagree": 0}, "on_each_pair's_order": {"agree": 0, "disagree": 0, "too_close_to_tell": 1}, "mean_difference": 0.07, "mean_absolute_difference_as_percent_of_the_mean_size": 4.2, "mean_absolute_difference_in_changes_between_members_as_percent_of_their_mean_size": null}, "RPBE against r²SCAN+rVV10": {"on_each_member's_sign": {"agree": 2, "disagree": 0}, "on_each_pair's_order": {"agree": 0, "disagree": 0, "too_close_to_tell": 1}, "mean_difference": 0.385, "mean_absolute_difference_as_percent_of_the_mean_size": 23.1, "mean_absolute_difference_in_changes_between_members_as_percent_of_their_mean_size": null}}}]}